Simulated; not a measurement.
{"formula": "ScPd6Ga", "space_group": "Cmmm", "property": "plasma frequency and Fermi velocity", "method": {"name": "r²SCAN", "program": "The DFT code and BoltzTraP2 26.3.1", "known_error": "In our tests on 28 metals, its plasma frequencies missed the measured ones by 13% in the median and were mostly too high, most of all in the magnets Fe and FeSn, at 1.7 and 2.6 times the measured."}, "notes": ["BoltzTraP2 interpolated the bands from 1863 irreducible k-points. The sums over the Fermi surface are at 300 K, without spin–orbit coupling. The plasma frequency is Drude's, unscreened. All electrons are taken to have one mean free path λ, which isn't calculated. Correlations that make electrons heavier are left out."], "values": {"plasma_frequency_eV": 3.72, "rms_fermi_velocity_1e5_m_per_s": 4.27, "resistivity_times_mean_free_path_1e-16_ohm_m2": 18.0, "lowest_plasma_frequency_eV": 3.25, "highest_plasma_frequency_eV": 3.99, "resistivity_times_mean_free_path_along_best_axis_1e-16_ohm_m2": 15.0, "resistivity_times_mean_free_path_along_worst_axis_1e-16_ohm_m2": 23.5}, "structure": {"cell": {"a": 7.684, "b": 8.044, "c": 3.934}, "sites": [["Sc", "2a", 0, 0, 0], ["Pd", "4e", 0.25, 0.25, 0], ["Pd", "4h", 0.2709, 0, 0.5], ["Pd", "4j", 0, 0.2388, 0.5], ["Ga", "2b", 0.5, 0, 0]], "relaxed_in": "r²SCAN", "starting_structure": "a calculated one from the Alexandria database"}, "ground_state": {"method": "r²SCAN", "program": "dft", "energy_above_hull_meV_per_atom": 21, "magnetic_order": "none"}, "notes_on_the_results": {"notes": ["The plasma frequency is 3.99 eV along a, 3.87 along c and 3.25 along b, with a root mean square of 3.72. On their own k-mesh, these sums have 0.44 states per eV and atom at the Fermi level.", "The resistivity times λ is 15.0 × 10⁻¹⁶ Ω m² along a, 17.3 along c and 23.5 along b, with a harmonic mean of 18.0."]}, "run_times": {"this_property": ["r²SCAN single point with band energies (8 atoms, 350 k-points, bands at 111 k-points): 21 s on 4 vCPUs (AMD EPYC).", "r²SCAN single point with band energies, 7 runs (8 atoms, 350 k-points): from 12 s (bands at 283 k-points) to 16 s (bands at 320 k-points) on 16 vCPUs (AMD EPYC), summing to 97 s.", "BoltzTraP2, band interpolation and Boltzmann transport, 4 runs (8 atoms, 7 bands): from 6 s (111 irreducible k-points) to 20 s (1,863 irreducible k-points) on 4 vCPUs, summing to 39 s.", "Together these used 30 vCPU-minutes."]}}